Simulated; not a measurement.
{"formula": "Ba4BiPO", "space_group": "I4mm", "property": "Pockels effect", "method": {"name": "r²SCAN perturbation theory for χ⁽²⁾, the Raman tensors and the Born charges, and r²SCAN+rVV10 finite displacements for the vibrations at Γ, in a clamped cell at 0 K and at low optical frequency", "program": "The DFT code, with our own scripts for combining those by Veithen, Gonze and Ghosez's formula", "known_error": "In our tests on three crystals whose gaps in r²SCAN are under 1.5 eV, CdSe's r was 0.9 times the measured one, GaAs's 1.4 times, and CuCl's had the wrong sign."}, "notes": ["r is in Voigt's notation, with x, y and z along a, b and c. Symmetry gives the entries that aren't listed, and all change sign in the inverted crystal.", "Each largest value is over all polarisations of the light and directions of the field. The field's sense, which isn't given, is the one that makes r positive, and its parts' signs follow that.", "A field E changes the refractive index n by −n³rE/2.", "If spin–orbit coupling, which this response leaves out, makes the real gap narrower than r²SCAN's is without it, the electrons' response is probably larger, and if it closes or inverts the gap these values don't hold.", "Where a cation has a lone pair, as Pb, Bi and Sn can, r²SCAN can greatly overstate the polar distortion, as it did in PbTiO₃ and Sn₂P₂S₆.", "The tests that give the known error had no compound of Bi.", "The remaining notes are on the crystal's structure and ground state.", "The ground state's two gaps alone don't show whether spin–orbit coupling has inverted the bands.", "Without spin–orbit coupling, the gap in r²SCAN+rVV10 of a compound of Pb, Bi or Po can be far wider than the real one, as it is in PbTe and Bi₂Te₃.", "With spin–orbit coupling a gap in r²SCAN+rVV10 is usually too narrow, unless the bands are inverted, so it needn't be nearer the real one than the gap without."], "values": {"largest_r_pm_per_V": 5.1, "largest_n3r_pm_per_V": 109, "largest_n3r_over_the_permittivity_along_the_field_pm_per_V": 6.74, "of_the_largest_r": {"light_polarised": "along c", "field": "along c", "electrons_part_pm_per_V": 2.62, "ions_part_pm_per_V": 2.48, "clamped_permittivity_along_the_field": 16.1, "vibrations_that_give_most": [{"frequency_cm-1": 197, "part_pm_per_V": 0.88, "kinetic_energy": "93% on P"}, {"frequency_cm-1": 280, "part_pm_per_V": 0.67, "kinetic_energy": "94% on O"}, {"frequency_cm-1": 79, "part_pm_per_V": 0.63, "kinetic_energy": "82% on Ba and 15% on Bi"}]}, "r_pm_per_V": {"r33": -5.1, "r51": 4.61, "r13": 3.61}, "electrons_parts_pm_per_V": {"r33": -2.62, "r51": 0.92, "r13": 0.87}, "ions_parts_pm_per_V": {"r33": -2.48, "r51": 3.69, "r13": 2.75}, "refractive_indices_for_light_polarised": {"across c": 2.862, "along c": 2.774}}, "structure": {"cell": {"a": 5.148, "c": 18.263}, "sites": [["Ba", "2a", 0, 0, 0], ["Ba", "2a", 0, 0, 0.3603], ["Ba", "4b", 0, 0.5, 0.1601], ["Bi", "2a", 0, 0, 0.8055], ["P", "2a", 0, 0, 0.536], ["O", "2a", 0, 0, 0.1389]], "relaxed_in": "r²SCAN+rVV10", "starting_structure": "a calculated one from the Open Quantum Materials Database"}, "ground_state": {"method": "r²SCAN+rVV10", "program": "dft", "energy_above_hull_meV_per_atom": 2, "magnetic_order": "none"}, "notes_on_the_results": {"notes": ["The electrons' response keeps r²SCAN's own gap, which is about 0.9 eV on its k-mesh, though a mesh can miss the band edges. The cell is clamped, as above its acoustic resonances, so the part that a piezoelectric strain adds is left out.", "The product n³r is largest for about the same light and field as r.", "The ratio of n³r to the clamped permittivity along the field is largest for about the same light and field as r."]}, "run_times": {"this_property": ["r²SCAN DFPT Raman tensors and χ⁽²⁾ with their ground state (7 atoms, 5×5×5 k-mesh, 12×12×12 k-mesh for the density and further k-points of its own for the field's response): 4.0 min on 16 vCPUs (AMD EPYC).", "r²SCAN+rVV10 finite-difference Γ-point phonons with their ground state, 2 runs (7 atoms): 38 s (100 k-points) and 84 s (392 k-points) on 16 vCPUs (AMD EPYC).", "r²SCAN DFPT permittivity and Born charges with their ground state (7 atoms, 100 k-points, 600-point k-mesh for the density and further k-points of its own for the field's response): 57 s on 16 vCPUs (AMD EPYC).", "Together these used 1.9 vCPU-hours."]}}